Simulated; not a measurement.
{"formula": "DyBi2O4Cl", "space_group": "P4/mmm", "property": "band gap", "method": {"name": "HSE06, without phonons or spin–orbit coupling, but for the values that name the coupling", "program": "our DFT code", "known_error": "In our tests on 56 compounds of Tl, Pb or Bi, HSE06 without spin–orbit coupling missed the measured gap by 0.5 eV on average, and was usually too wide."}, "notes": ["Real 4f levels can lie within the gap, and absorb light below it.", "In our tests on 16 gaps under 4 eV, HSE06 with the coupling was 0.2 eV narrower than measured on average, and it can be 1 eV narrower in an ionic crystal.", "The remaining notes are on the crystal's structure and ground state.", "Dy is calculated as trivalent, with its 4f electrons held in the core, so their moment and levels are left out. Its PAW file is pslibrary's, regenerated with an added f projector that was set by agreement with VASP.", "The ground state's values with spin–orbit coupling are our DFT code's without it, plus the changes that VASP finds in r²SCAN, since our DFT code can't add it with our PAW files that hold 4f electrons in the core."], "caution": "The crystal's structure or ground state is in some doubt; see the notes after the results.", "structure": {"cell": {"a": 3.858, "c": 8.976}, "sites": [["Dy", "1a", 0, 0, 0], ["Bi", "2h", 0.5, 0.5, 0.2771], ["O", "4i", 0, 0.5, 0.1534], ["Cl", "1b", 0, 0, 0.5]], "relaxed_in": "r²SCAN", "starting_structure": "a measured one from the Crystallography Open Database"}, "values": {"band_gap_eV": 2.41, "gap_type": "indirect", "valence_top_at": "R", "conduction_bottom_at": "Γ", "least_direct_gap_eV": 2.77, "least_direct_gap_at": "Γ", "band_gap_with_spin_orbit_eV": 2.25, "least_direct_gap_with_spin_orbit_eV": 2.62}, "ground_state": {"method": "r²SCAN", "program": "our DFT code", "energy_above_hull_meV_per_atom": 0, "band_gap_eV": 1.88, "band_gap_with_spin_orbit_eV": 1.72, "magnetic_order_without_4f_moments": "none"}, "notes_on_the_results": {"notes": ["The gap with spin–orbit coupling is HSE06's, less the 0.16 eV that the coupling takes from the gap in VASP's r²SCAN on this structure. That is only an estimate, and may be too wide, since VASP's band edges weren't searched for. The least direct gap with it is estimated in the same way. The coupling can't be added in our DFT code, since our PAW files with 4f electrons in the core are only scalar-relativistic.", "The remaining notes are on the crystal's structure and ground state.", "The ground state's band edges weren't searched for again with spin–orbit coupling, so its gap with that may be too wide."]}, "run_times": {"this_property": ["Our DFT code, HSE06 single point with band energies (8 atoms, 72 k-points, bands at 3 k-points): 40 s on 16 vCPUs (AMD EPYC)."]}}